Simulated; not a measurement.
{"formula": "Cs2AsTe3", "space_group": "P2_1/c", "property": "band gap", "method": {"name": "HSE06, without phonons or spin–orbit coupling, but for the values that name the coupling", "program": "dft", "known_error": "In our tests on 150 semiconductors to which it gave 1 to 4 eV, HSE06 missed the measured gap by 0.3 eV on average, and was up to about 1 eV too narrow in ionic ones."}, "notes": ["The change that spin–orbit coupling makes to the gap is from HSE06 made self-consistent with it.", "In our tests on 16 gaps under 4 eV, HSE06 with the coupling was 0.2 eV narrower than measured on average, and it can be 1 eV narrower in an ionic crystal.", "Coordinates of k are in the reciprocal axes of the conventional cell."], "structure": {"cell": {"a": 10.765, "b": 9.447, "c": 11.317, "beta": 118.61}, "sites": [["Cs", "4e", 0.2322, 0.1083, 0.0296], ["Cs", "4e", 0.2464, 0.5909, 0.2031], ["As", "4e", 0.4559, 0.6015, 0.9256], ["Te", "4e", 0.0263, 0.7254, 0.8375], ["Te", "4e", 0.1916, 0.0039, 0.3475], ["Te", "4e", 0.4992, 0.7163, 0.6099]], "relaxed_in": "r²SCAN+rVV10", "starting_structure": "a calculated one from the Materials Project"}, "values": {"band_gap_eV": 1.42, "gap_type": "indirect", "valence_top_at": "Γ", "conduction_bottom_at": "zone-boundary point k = (0.5, 0, 0)", "least_direct_gap_eV": 1.52, "least_direct_gap_at": "Γ", "band_gap_with_spin_orbit_eV": 1.36, "least_direct_gap_with_spin_orbit_eV": 1.46}, "ground_state": {"method": "r²SCAN+rVV10", "program": "dft", "energy_above_hull_meV_per_atom": 6, "band_gap_eV": 1.03, "band_gap_with_spin_orbit_eV": 0.99, "magnetic_order": "none"}, "run_times": {"this_property": ["HSE06 single point with band energies, 2 runs (24 atoms, 6 k-points): 23 s (bands at 1 k-point) and 48 s (bands at 7 k-points) on 32 vCPUs (AMD EPYC).", "HSE06+SOC single point with band energies (24 atoms, 6 k-points, bands at 1 k-point): 2.3 min on 32 vCPUs (AMD EPYC).", "Together these used 1.9 vCPU-hours."]}}